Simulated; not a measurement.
{"title": "Selective deposition: a molecule's loss from a full layer of BuNH₂ [butylamine] on bare TiN(100), by heat", "notation": "A star marks what is bound to the surface. Where an atom or a bond is called the face's, it may be the layer's.", "scope": "Only a few sorts of loss were searched, and “the by-product” is whatever leaves the layer. The molecule's going back as it came isn't among them. No other isomer of what leaves was searched.", "series": [{"series": "Selective deposition: a molecule's loss from a layer of BuNH₂ [butylamine] on each surface, by heat", "what_changes": "the surface"}, {"series": "Selective deposition: a molecule's loss from a layer of each inhibitor on bare TiN(100), by heat", "what_changes": "the inhibitor"}], "method": {"slab": "The slab was cut from the bulk crystal, with 4 atomic layers. The lowest 2 are held at the bulk's places. Its pattern was then repeated in a wider cell. It carries a layer of C₄H₁₀N from BuNH₂, held by N–Ti bonds (BuNH₂ → C₄H₁₀N* + ½ H₂), with 10 in the cell, or 5.6 per nm². Learned potentials proposed that packing, and it's full by our own criterion. For each sort of loss up to three molecules were tried, from the half that the potential finds better held (or the nearest pairs, for a disulfide), and the easiest is given. A weaker one may go sooner, and the last ones later. For this record DFT relaxed all but the 80 held atoms of the slab's 310 (Ti₈₀C₄₀H₁₀₀N₉₀), in a periodic cell of 13.36 by 13.36 Å at 90° (1.78 nm²) that is 30 Å high.", "dft": "Plane-wave PAW DFT, with a cutoff of 510 eV (around which the plane waves fade out), a 2×2 mesh of k-points shifted from Γ by 0.5 and 0.5 of a step, Gaussian smearing of 0.2 eV and a dipole correction. Each gas is one molecule in a box, at the same cutoff. Structures were converged on r²SCAN+rVV10's own forces, to 0.03 eV/Å unless a doubt says otherwise, by our optimiser, in which a learned potential only chooses the next point. Each energy is then a single point with a search for lower electronic states, magnetic ones included. The values in optB88-vdW, rev-vdW-DF2 and RPBE are such single points on r²SCAN+rVV10's structures, and not those methods' own minima or saddles. RPBE has no dispersion term, so can put a state that dispersion binds, as it does a large adsorbed molecule, far too high.", "search_for_reactions": "The sorts of reaction were chosen by rule, from the molecule's groups and the face's sites. Each was searched with the potential PET-MAD (PET-MAD-S 1.6, learned from r²SCAN without spin), with D3(BJ) added, from many conformers at a few sites of each kind, by climbing from half-made bonds and by driving them. DFT followed the likeliest paths of the likeliest sorts, going by their tops and by how firmly their products are held. A product is its own path's, and a lower one may lie at another site. A saddle has a negative curvature in DFT, and was followed down on both sides. No barrier was searched for between the layer and a path's own start. A lower path, or another reaction altogether, may exist.", "warnings": "The optimiser's points go through the program's interface for dynamics, which can warn of a trajectory's energy whenever the search jumps to an unrelated structure. A real change of electronic state at a given structure shows against its single point, and is then listed as a doubt.", "states": "All of these are r²SCAN+rVV10's, unless a key names another method. An atom's number is its place in the cell, and a bonded neighbour is any atom within about 1.3 times the sum of the covalent radii, which at a saddle can be a mere contact. Energies count from the surface before the step, with any arriving gas far away. An imaginary wavenumber is from DFT's curvature along a direction that the optimiser's model gave, so its size is a lower limit. Where a molecule has no bound empty level, its LUMO is a state of its box. The dipole is the whole cell's, and is positive where its positive end is on top. Lists of vibrations hold the other atoms still, and so can give a smaller imaginary one. Positions are those of the molecule and the atoms that hold it, with the vacuum along +z."}, "known_errors": ["This method's transition states missed our check against measurements: r²SCAN+rVV10 put 18 of 19, mostly of small molecules on silicon and metals, lower against the gas than experiments do, and was off by 0.38 eV on average (76% of their mean size, or 3.7 decades in a rate at 250 °C), and rev-vdW-DF2 by 0.30 eV (59%). A second check judged r²SCAN+rVV10's mean errors by pass marks that we fixed beforehand. Its measurements are mostly of small molecules, and its desorptions mostly of weakly bound ones, near 200 K. The 55 free-energy barriers to desorption from metals were 22% off, mostly too high, which passes, but is no better than guessing one value for all (rev-vdW-DF2 was 30% off, mostly too low, and misses). Without Au and Ag r²SCAN+rVV10's error is 32%, which would miss. The 31 on bare oxides and graphite were 18% off, which passes (rev-vdW-DF2 was 29% off, and misses). The 20 prefactors of desorption were 1.5 decades off, mostly too high, which only just passes, but is no better than guessing one value for all. The 16 free-energy barriers to a first reaction on metals were 26% off, mostly too low, which misses (rev-vdW-DF2 was 26% off, mostly too low, and misses). The 14 free-energy barriers to a layer's decomposition on metals were 51% off, mostly too high, which misses, and is no better than guessing one value for all (rev-vdW-DF2 was 50% off, and misses). The worst was four times too high, in a perfect layer that left its fragments no free site, and 3 more layers gave no value. The 10 chances that a precursor reacts at a collision were 4.2 decades off, too high in 8, which misses, and is no better than guessing one value for all (rev-vdW-DF2 was 4.0 decades off, too high in 8, and misses). About half of those references are our estimates from the dose that saturates a face, whereas the calculation is for its best site. The 12 chances that H₂ or CH₄ reacts at a collision with a metal were 1.6 decades off, too high in 12, which passes (rev-vdW-DF2 was 1.0 decades off, too high in 10, and passes). The 43 full layers' densities were 27% off, which misses. On metals the outcome was right for 42 of 43 molecules that react on heating, and 18 of 27 that leave whole, which misses. Another 5 of its slowest cases hadn't ended. No rate was checked for a precursor of Mo, Ru or Hf, on a native oxide, or for any precursor on a layer.", "Outside the rates, energies are electronic ones, extrapolated to no smearing, with no zero-point, thermal or entropy terms and no spin–orbit coupling. They hold for this slab and coverage, and the slab's size wasn't varied for this case.", "The layer is one small, perfect patch, and its neighbours' rearranging adds noise to every energy. A molecule beside a gap, a step or an earlier loss may go much sooner. One that has made further bonds to the face or to its neighbours, which this layer leaves out, may go much later.", "These are calculated steps on ideal slabs, and no forecast of whether or where a film grows, even where the methods agree. A rule that we built on such steps called 22 of 50 published cases of selective deposition rightly (44%), where always saying “no selectivity” gets 25."], "reactions": [{"sort": "loss of a β hydrogen", "equation": "C₄H₁₀N* → C₄H₉N + H*", "reacting_bonds": {"where_the_path's_search_began": "with that hydrogen brought to a Ti atom bonded to five N, for the third molecule that was tried", "bonds_to_break": ["C179–H188"], "pairs_that_the_search_drew_together": ["H188–Ti140"], "bonds_free_to_break_or_stay": ["N180–Ti139"]}, "outcome": "One saddle was found on the path.", "values": [{"quantity": "energy of the highest saddle, from the surface before it", "eV": {"r²SCAN+rVV10": 1.2, "optB88-vdW": 1.11, "rev-vdW-DF2": 1.07, "RPBE": 1.19}, "agreement": "The slab's 3 methods with dispersion agree on the sign, and span 0.13 eV, or 11% of r²SCAN+rVV10's value. RPBE, without dispersion, has the same sign as r²SCAN+rVV10."}, {"quantity": "reaction energy with all the products on the surface, from the surface before it", "eV": {"r²SCAN+rVV10": 1.16, "optB88-vdW": 1.07, "rev-vdW-DF2": 1.04, "RPBE": 1.07}, "agreement": "The slab's 3 methods with dispersion agree on the sign, and span 0.12 eV, or 10% of r²SCAN+rVV10's value. RPBE, without dispersion, has the same sign as r²SCAN+rVV10."}, {"quantity": "reaction energy with the by-product in the gas, from the surface before it", "eV": {"r²SCAN+rVV10": 2.5, "optB88-vdW": 2.46, "rev-vdW-DF2": 2.2, "RPBE": 0.79}, "agreement": "The slab's 3 methods with dispersion agree on the sign, and span 0.30 eV, or 12% of r²SCAN+rVV10's value. RPBE, without dispersion, has the same sign as r²SCAN+rVV10."}, {"quantity": "desorption energy of the by-product, which includes the surface's relaxation afterwards, with no barrier searched for", "eV": {"r²SCAN+rVV10": 1.35, "optB88-vdW": 1.4, "rev-vdW-DF2": 1.17, "RPBE": -0.28}, "agreement": "The slab's 3 methods with dispersion agree on the sign, and span 0.23 eV, or 17% of r²SCAN+rVV10's value. RPBE, without dispersion, has the opposite sign to r²SCAN+rVV10."}], "states": [{"state": "the path's start", "is": "a minimum", "energy_eV": 0.21, "lengths_Å": {"C179–H188": 1.1, "H188–Ti140": 2.52, "N180–Ti139": 1.93}}, {"state": "the saddle", "is": "a saddle", "energy_eV": 1.2, "lengths_Å": {"C179–H188": 1.97, "H188–Ti140": 1.84, "N180–Ti139": 2.13}, "imaginary_wavenumber_per_cm": 296, "bonded_neighbours_Å": {"Ti139": "N144 2.09, N145 2.10, N119 2.11, N141 2.11, N180 2.13, N142 2.17", "Ti140": "H188 1.84, N158 2.11, N120 2.12, N142 2.12, N146 2.13, N145 2.15", "C179": "H189 1.09, N180 1.30, C178 1.50", "N180": "H190 1.02, C179 1.30, Ti139 2.13", "H188": "Ti140 1.84"}, "bader_charges_e": {"Ti139": 1.98, "Ti140": 1.89, "C179": 0.68, "N180": -1.31, "H188": -0.44}, "work_function_eV": 2.82, "dipole_e_Å": -0.35}, {"state": "the path's end", "is": "a minimum", "energy_eV": 1.16, "lengths_Å": {"C179–H188": 2.42, "H188–Ti140": 1.8, "N180–Ti139": 2.17}, "bonded_neighbours_Å": {"Ti139": "N119 2.09, N144 2.10, N145 2.10, N141 2.12, N180 2.17, N142 2.17", "Ti140": "H188 1.80, N158 2.11, N146 2.12, N142 2.13, N145 2.14, N120 2.15", "C179": "H189 1.09, N180 1.28, C178 1.49", "N180": "H190 1.02, C179 1.28, Ti139 2.17", "H188": "Ti140 1.80"}, "bader_charges_e": {"Ti139": 1.96, "Ti140": 1.9, "C179": 0.73, "N180": -1.32, "H188": -0.51}, "work_function_eV": 2.8, "dipole_e_Å": -0.33}, {"state": "the surface after the step", "is": "a minimum", "lengths_Å": {"H188–Ti140": 1.78}, "bonded_neighbours_Å": {"Ti139": "N119 1.96, N141 2.10, N144 2.10, N145 2.10, N142 2.11", "Ti140": "H188 1.78, N145 2.11, N146 2.13, N142 2.13, N158 2.14, N120 2.17", "H188": "Ti140 1.78"}, "bader_charges_e": {"Ti139": 1.89, "Ti140": 1.91, "H188": -0.52}, "work_function_eV": 3.03, "dipole_e_Å": -0.55}, {"state": "the leaving gas", "is": "a molecule of C₄H₉N", "bonded_neighbours_Å": {"C179": "H189 1.10, N180 1.27, C178 1.49", "N180": "H190 1.02, C179 1.27"}, "bader_charges_e": {"C179": 0.78, "N180": -1.2}, "homo_lumo_gap_eV": {"r²SCAN+rVV10": 5.4}}], "vibrations_at_its_top": {"method": "r²SCAN+rVV10, harmonic, with imaginary wavenumbers written as negative", "moving_atoms": "C4H10N", "zero_point_energy_less_the_reactants_eV": -0.13, "wavenumbers_per_cm": [3457, 3106, 3097, 3092, 3082, 3044, 3019, 3007, 2994, 1577, 1494, 1488, 1477, 1461, 1413, 1394, 1356, 1326, 1313, 1288, 1267, 1234, 1125, 1096, 1051, 1034, 992, 900, 880, 801, 750, 698, 587, 446, 376, 293, 258, 237, 210, 172, 162, 146, 89, 80, -282]}, "positions_Å": {"the saddle": "N119 8.02 4.01 10.26; N120 10.68 5.34 10.24; Ti139 8.01 3.98 12.37; Ti140 10.68 5.36 12.37; N141 6.01 4.68 12.34; N142 8.67 6.04 12.32; N144 7.35 1.99 12.36; N145 10.01 3.33 12.33; N146 12.69 4.67 12.35; N158 11.36 7.36 12.32; C176 8.81 5.14 18.98; C177 8.80 4.33 17.69; C178 9.15 5.17 16.46; C179 9.16 4.36 15.21; N180 8.09 4.23 14.48; H181 9.81 5.55 19.18; H182 8.12 5.98 18.92; H183 8.52 4.53 19.83; H184 9.52 3.50 17.77; H185 7.82 3.87 17.54; H186 10.12 5.66 16.60; H187 8.40 5.97 16.36; H188 10.51 5.38 14.20; H189 9.97 3.65 15.04; H190 7.35 4.87 14.79", "the surface after the step": "N119 8.02 4.01 10.25; N120 10.69 5.34 10.24; Ti139 8.01 4.01 12.22; Ti140 10.68 5.33 12.41; N141 6.03 4.68 12.34; N142 8.66 6.02 12.36; N144 7.36 2.02 12.32; N145 10.00 3.33 12.33; N146 12.70 4.65 12.35; N158 11.37 7.35 12.30; H188 10.68 5.36 14.19"}}, {"sort": "loss of an alkene", "equation": "C₄H₁₀N* → C₄H₈ + NH₂*", "reacting_bonds": {"where_the_path's_search_began": "with a hydrogen going to an NH bonded to one C and one Ti, for the second molecule that was tried", "bonds_to_form": ["H172–N165"], "bonds_to_break": ["N165–C164", "C163–H172"]}, "outcome": "Two saddles were found on the path.", "values": [{"quantity": "energy of the highest saddle, from the surface before it", "eV": {"r²SCAN+rVV10": 2.53, "optB88-vdW": 2.46, "rev-vdW-DF2": 2.38, "RPBE": 2.47}, "agreement": "The slab's 3 methods with dispersion agree on the sign, and span 0.15 eV, or 6% of r²SCAN+rVV10's value. RPBE, without dispersion, has the same sign as r²SCAN+rVV10."}, {"quantity": "reaction energy with all the products on the surface, from the surface before it", "eV": {"r²SCAN+rVV10": 0.84, "optB88-vdW": 0.71, "rev-vdW-DF2": 0.71, "RPBE": 0.0}, "agreement": "The slab's 3 methods with dispersion agree on the sign, and span 0.13 eV, or 15% of r²SCAN+rVV10's value."}, {"quantity": "reaction energy with the by-product in the gas, from the surface before it", "eV": {"r²SCAN+rVV10": 1.27, "optB88-vdW": 1.29, "rev-vdW-DF2": 1.1, "RPBE": -0.44}, "agreement": "The slab's 3 methods with dispersion agree on the sign, and span 0.19 eV, or 15% of r²SCAN+rVV10's value. RPBE, without dispersion, has the opposite sign to r²SCAN+rVV10."}, {"quantity": "desorption energy of the by-product, which includes the surface's relaxation afterwards, with no barrier searched for", "eV": {"r²SCAN+rVV10": 0.44, "optB88-vdW": 0.58, "rev-vdW-DF2": 0.39, "RPBE": -0.44}, "agreement": "The slab's 3 methods with dispersion agree on the sign, and span 0.19 eV, or 43% of r²SCAN+rVV10's value. RPBE, without dispersion, has the opposite sign to r²SCAN+rVV10."}], "states": [{"state": "saddle 1", "is": "a saddle", "energy_eV": 2.53, "lengths_Å": {"H172–N165": 1.26, "N165–C164": 1.51, "C163–H172": 1.58}, "angles_deg": {"C164–N165–H172": 79, "C163–H172–N165": 110}, "imaginary_wavenumber_per_cm": 1572, "bonded_neighbours_Å": {"C163": "H171 1.10, C164 1.51, C162 1.51", "C164": "H173 1.09, H174 1.10, N165 1.51, C163 1.51", "N165": "H175 1.02, H172 1.26, C164 1.51, Ti126 2.10", "H172": "N165 1.26"}, "bader_charges_e": {"C163": -0.23, "C164": 0.31, "N165": -1.17, "H172": 0.33}, "work_function_eV": 3.14, "dipole_e_Å": -0.68}, {"state": "the path's end", "is": "a minimum", "energy_eV": 0.84, "lengths_Å": {"H172–N165": 1.01, "N165–C164": 3.85, "C163–H172": 4.19}, "bonded_neighbours_Å": {"C163": "H171 1.09, C164 1.33, C162 1.49", "C164": "H173 1.08, H174 1.08, C163 1.33", "N165": "H175 1.01, H172 1.01, Ti126 1.94", "H172": "N165 1.01"}, "bader_charges_e": {"C163": -0.03, "C164": -0.05, "N165": -1.25, "H172": 0.36}, "work_function_eV": 2.79, "dipole_e_Å": -0.33}, {"state": "the surface after the step", "is": "a minimum", "lengths_Å": {"H172–N165": 1.01}, "bonded_neighbours_Å": {"N165": "H175 1.01, H172 1.01, Ti126 1.94", "H172": "N165 1.01"}, "bader_charges_e": {"N165": -1.25, "H172": 0.35}, "work_function_eV": 2.87, "dipole_e_Å": -0.4}]}], "other_sorts_that_were_searched": [{"sort": "N–C scission", "equation": "C₄H₁₀N* → C₄H₉* + HN*", "outcome": "The potential ranked it behind those above, so DFT didn't follow it."}], "rates": {"about": "Rates are by transition-state theory, from each named method's energies on r²SCAN+rVV10's structures, with a value for each temperature. The spread is the range of the methods' logarithms. rev-vdW-DF2 and optB88-vdW are close kin, so their agreement shows little. Gases are ideal, with their translation, rigid rotation, symmetry number and spin. Calculated vibrations are r²SCAN+rVV10's harmonic ones, of the whole molecule and of the surface's light atoms that it engages. A small imaginary one counts as real, and any under 50 cm⁻¹ is raised to that. Estimated vibrations come from a rule of ours, which turns a gas's rigid motions into soft vibrations and is fitted to calculated ones, so their prefactors are only typical ones. On 919 calculated states, most of them outside that fit, it misses the free energy's thermal part by 12% on average (about 13-fold in a rate at 280 °C), and by far more with bulky ligands, so it's shifted to match a like calculated state where there is one. Every site is taken to cover 0.2 nm², to match the calculated one, to ignore its neighbours and to trap each molecule that strikes it while it's empty. Desorption follows from that by detailed balance. “At once” marks a constant over kT/h, about 10¹³ s⁻¹, where this theory fails and no spread is given. A reaction's rate is how fast an unreacted site is converted for good, if that were its only reaction. A layer's group that leaves as a molecule counts as lost only once it's in the gas. Tunnelling, other conformers and a weakly bound molecule's free gliding are left out, so the spread isn't the whole error. These are single steps on an ideal face, and not rates of growth.", "celsius": [150, 250, 350, 450], "reactions": [{"equation": "C₄H₁₀N* → C₄H₉N + H*", "vibrations": "calculated", "over_its_transition_state": {"log10_prefactor_per_second_at_250_C": 12.6, "arrhenius_activation_energy_eV_at_250_C": {"r²SCAN+rVV10": 1.09, "rev-vdW-DF2": 0.96, "optB88-vdW": 1.0}, "log10_rate_constant_per_second": {"r²SCAN+rVV10": [-0.4, 2.1, 3.8, 5.0], "rev-vdW-DF2": [1.2, 3.4, 4.9, 5.9], "optB88-vdW": [0.7, 3.0, 4.6, 5.7], "spread": [1.6, 1.3, 1.1, 0.9]}}, "log10_reverse_rate_constant_per_second": {"r²SCAN+rVV10": [12.2, 12.3, 12.3, 12.4], "rev-vdW-DF2": [12.3, 12.4, 12.4, 12.4], "optB88-vdW": [12.3, 12.3, 12.4, 12.4], "spread": [0.1, 0.1, 0.1, 0.0]}, "desorption_of_its_by_product": {"log10_prefactor_per_second_at_250_C": 18.4, "arrhenius_activation_energy_eV_at_250_C": {"r²SCAN+rVV10": 1.22, "rev-vdW-DF2": 1.04, "optB88-vdW": 1.27}, "log10_rate_constant_per_second": {"r²SCAN+rVV10": [3.9, 6.7, 8.6, 9.9], "rev-vdW-DF2": [6.1, 8.5, 10.0, 11.2], "optB88-vdW": [3.3, 6.2, 8.2, 9.6], "spread": [2.8, 2.3, 1.8, 1.6]}}, "log10_rate_per_site_per_second_if_it_were_the_only_reaction": {"r²SCAN+rVV10": [-8.7, -3.4, 0.1, 2.6], "rev-vdW-DF2": [-5.1, -0.6, 2.5, 4.7], "optB88-vdW": [-8.2, -3.1, 0.4, 2.9], "spread": [3.6, 2.8, 2.4, 2.1]}}, {"equation": "C₄H₁₀N* → C₄H₈ + NH₂*", "vibrations": "estimated", "over_its_transition_state": {"log10_prefactor_per_second_at_250_C": 12.6, "log10_rate_constant_per_second": {"r²SCAN+rVV10": [-16.2, -10.7, -6.9, -4.2], "rev-vdW-DF2": [-14.4, -9.2, -5.7, -3.2], "optB88-vdW": [-15.4, -10.0, -6.4, -3.8], "spread": [1.8, 1.5, 1.2, 1.0]}}, "log10_rate_per_site_per_second_if_it_were_the_only_reaction": {"r²SCAN+rVV10": [-16.2, -10.7, -6.9, -4.2], "rev-vdW-DF2": [-14.4, -9.2, -5.7, -3.2], "optB88-vdW": [-15.4, -10.0, -6.4, -3.8], "spread": [1.8, 1.5, 1.2, 1.0]}}]}, "run_times": ["r²SCAN+rVV10 relaxation, with the learned potential PET-MAD choosing the steps, 3 runs (296 to 310 atoms): 129 to 530 s each on 32 vCPUs (AMD EPYC).", "r²SCAN+rVV10 single point, with a search for lower electronic states, 17 runs (296 to 310 atoms): 529 to 2,931 s each on 32 vCPUs (AMD EPYC, Intel Xeon).", "search for the step's paths with the learned potential PET-MAD and D3(BJ), 3 runs (310 atoms): 3,117 to 9,274 s each on 32 vCPUs (AMD EPYC, Intel Xeon).", "r²SCAN+rVV10 search for saddles and their ends in the DFT code, with the learned potential PET-MAD choosing the steps, 3 runs (310 atoms): 9,537 to 17,866 s each on 32 vCPUs (Intel Xeon).", "r²SCAN+rVV10 relaxation of a molecule in the DFT code, with the learned potential PET-MAD choosing the steps, 2 runs (12 to 14 atoms): 30 to 36 s each on 8 vCPUs (AMD EPYC, Intel Xeon).", "r²SCAN+rVV10 single point of a molecule in the DFT code, with a search for lower electronic states, 2 runs (12 to 14 atoms): 38 to 62 s each on 8 vCPUs (AMD EPYC, Intel Xeon).", "rev-vdW-DF2 single point of a molecule in the DFT code, with a search for lower electronic states, 2 runs (12 to 14 atoms): 18 to 30 s each on 8 vCPUs (AMD EPYC).", "optB88-vdW single point of a molecule in the DFT code, with a search for lower electronic states, 2 runs (12 to 14 atoms): 19 to 32 s each on 8 vCPUs (AMD EPYC).", "RPBE single point of a molecule in the DFT code, with a search for lower electronic states, 2 runs (12 to 14 atoms): 10 to 19 s each on 8 vCPUs (AMD EPYC).", "rev-vdW-DF2 single point, with a search for lower electronic states (310 atoms): 315 s on 32 vCPUs (AMD EPYC).", "optB88-vdW single point, with a search for lower electronic states (310 atoms): 598 s on 32 vCPUs (Intel Xeon).", "RPBE single point, with a search for lower electronic states (310 atoms): 330 s on 32 vCPUs (AMD EPYC).", "rev-vdW-DF2 single points on 3 structures in the DFT code, with a search for lower electronic states (310 atoms): 2,347 s on 32 vCPUs (Intel Xeon).", "optB88-vdW single points on 3 structures in the DFT code, with a search for lower electronic states (310 atoms): 1,022 s on 32 vCPUs (AMD EPYC).", "RPBE single points on 3 structures in the DFT code, with a search for lower electronic states (310 atoms): 865 s on 32 vCPUs (AMD EPYC).", "rev-vdW-DF2 single points on 4 structures in the DFT code, with a search for lower electronic states (310 atoms): 3,752 s on 32 vCPUs (Intel Xeon).", "optB88-vdW single points on 4 structures in the DFT code, with a search for lower electronic states (310 atoms): 1,196 s on 32 vCPUs (AMD EPYC).", "RPBE single points on 4 structures in the DFT code, with a search for lower electronic states (310 atoms): 4,352 s on 32 vCPUs (Intel Xeon).", "r²SCAN+rVV10 force constants by finite differences in the DFT code, 7 runs (296 to 310 atoms): 310 to 5,322 s each on 32 vCPUs (AMD EPYC, Intel Xeon).", "r²SCAN+rVV10 force constants by finite differences in the DFT code (14 atoms): 450 s on 8 vCPUs (AMD EPYC)."]}